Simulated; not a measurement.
{"formula": "YPd3Au9", "space_group": "C2/m", "property": "band gap", "method": {"name": "HSE06, without phonons or spin–orbit coupling", "program": "dft", "known_error": "In our tests HSE06 closed several narrow gaps, of up to 0.3 eV, and an optical one of 0.75 eV. A zero can also be false where the real crystal has a lower symmetry."}, "values": {"band_gap_eV": 0.0, "band_gap_with_spin_orbit_eV": null}, "structure": {"cell": {"a": 5.657, "b": 12.888, "c": 7.111, "beta": 112.73}, "sites": [["Y", "2a", 0, 0, 0], ["Pd", "2c", 0, 0, 0.5], ["Pd", "4e", 0.25, 0.25, 0], ["Au", "2d", 0, 0.5, 0.5], ["Au", "8j", 0.1101, 0.3912, 0.2149], ["Au", "8j", 0.1566, 0.1687, 0.3303]], "relaxed_in": "r²SCAN", "starting_structure": "a calculated one from the Alexandria database"}, "ground_state": {"method": "r²SCAN", "program": "dft", "energy_above_hull_meV_per_atom": 52, "band_gap_eV": 0.0, "band_gap_with_spin_orbit_eV": 0.0, "magnetic_order": "none"}, "notes_on_the_results": {"notes": ["HSE06 with spin–orbit coupling wasn't run, since so plain a metal would have no gap with it either."]}, "run_times": {"this_property": ["HSE06 single point with band energies (13 atoms, 80 k-points, bands at 11 k-points): 1.9 min on 16 vCPUs (Intel Xeon)."]}}